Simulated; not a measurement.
{"material": "amorphous B₆₄Si₃₁Sr₅ oxide", "family": "silicate glasses and oxynitrides", "design": {"base": "B", "second": "Sr", "second_percent": 5, "third": "Si", "third_percent": 31, "fourth": null, "fourth_percent": 0, "nitrogen": 0}, "nominal_atomic_percent": {"B": 24.33, "O": 61.98, "Si": 11.79, "Sr": 1.9}, "method": "One cell of this glass, which learned potentials quenched from the melt and DFT then relaxed. One cell's values scatter about the glass's. Springs kept the hot anions from pairing. So fast a quench leaves more disorder than a real glass has, and the composition may really crystallise or unmix. VASP then calculated the cells in r²SCAN+rVV10 at one k-point, without spin. A cell counts as relaxed if no force is over 0.15 eV/Å. A learned potential proposes how the ions follow a strain or a field, and directions in which it slides are pinned. That can leave one cell's modulus a fifth too high. The moduli are Voigt's averages, an upper bound. Neighbours are counted within 1.32 times the cation's usual distance to its three nearest anions, and their means are over the cations. The mean bond length averages each kind of bond's median. The formation energy is from the elements' crystals and molecules, whose runs had their own cutoff and k-meshes, with no correction. The electrons' responses are plain r²SCAN's. The spectrum is of independent electrons on a finer mesh, with the empty bands raised by HSE06's shift. Tauc's line is fitted where α is 30,000 to 200,000 per cm, and no gap is given where it ends well below the cells' lowest transitions. The index is at 633 nm, from ε∞ in a finite field, with that spectrum's dispersion.", "check_against_measurements": {"summary": "Against measurements on dense films and bulk glasses of oxides and oxynitrides, this method's mean error, and its root-mean-square error in a change, were: density 1% low and 5% (45 cases); Young's modulus 18% low and 21% (29 cases); index 1% high and 3% (34 cases); dielectric constant κ 3% low and 37% (76 cases); Tauc gap 13% low and 23% (31 cases, and 1 with no value). Over amorphous materials of all sorts, they were 1% high and 2% for 50 bond lengths, and 1% high and 13% for 53 coordination numbers. No formation energy or thermal conductivity was compared.", "properties": {"density": {"bar": "met", "least_change_taken_as_resolved": "12%"}, "Young's modulus": {"bar": "missed, with an error in a change of 21% (23% among films), against a bar of 11% and 64% for predicting no change", "least_change_taken_as_resolved": "26%"}, "refractive index": {"bar": "missed, with an error in a change of 4.1% among films, against a bar of 3.5% and 19% for predicting no change", "least_change_taken_as_resolved": "7%"}, "dielectric constant κ": {"bar": "missed, with an error in a change of 37% (45% among films), against a bar of 15% and 90% for predicting no change", "least_change_taken_as_resolved": "57%"}, "Tauc gap": {"bar": "missed, with an error in a change of 23%, against a bar of 9% and 39% for predicting no change", "least_change_taken_as_resolved": "26%"}, "mean bond length": {"bar": "missed, with an error in a change of 2.7% among films, against a bar of 2% and 22% for predicting no change", "least_change_taken_as_resolved": "4%"}, "mean coordination number": {"bar": "missed, with an error in a change of 13% (15% among films), against a bar of 10% and 69% for predicting no change", "least_change_taken_as_resolved": "17%"}}}, "atoms_in_the_cell": {"B": 24, "O": 60, "Si": 11, "Sr": 2}, "density_g_per_cm3": 2.317, "youngs_modulus_gpa": 47.628, "mean_coordination": 3.676, "mean_bond_length_angstrom": 1.593, "formation_energy_ev_per_atom": -2.696, "bulk_modulus_gpa": 33.758, "shear_modulus_gpa": 18.827, "failures": [], "structure_from_the_learned_potential": {"cubic_cell_side_angstrom": 10.699, "positions_angstrom": {"B": [[10.605, 8.611, 4.628], [6.946, 7.33, 8.96], [1.123, 3.006, 3.576], [1.411, 0.602, 2.944], [8.193, 6.328, 7.031], [8.258, 2.704, 4.956], [0.618, 4.488, 9.307], [7.239, 0.127, 0.9], [10.295, 0.028, 8.45], [2.678, 7.248, 9.55], [4.793, 0.223, 6.654], [2.883, 0.864, 7.735], [5.526, 6.067, 0.706], [5.519, 4.157, 9.75], [8.793, 1.578, 7.081], [7.0, 2.381, 8.509], [3.022, 4.734, 9.975], [1.527, 9.422, 1.498], [7.887, 1.299, 2.974], [10.557, 5.615, 7.273], [0.435, 7.89, 10.574], [3.426, 9.988, 2.913], [6.049, 1.349, 4.713], [5.965, 0.503, 9.662]], "O": [[9.306, 0.433, 7.643], [10.388, 4.86, 8.388], [8.07, 0.969, 1.712], [0.298, 9.573, 8.107], [8.918, 1.734, 5.763], [4.205, 3.867, 9.741], [0.668, 7.445, 4.501], [8.156, 2.537, 7.845], [8.621, 4.054, 5.17], [4.608, 9.629, 7.108], [1.953, 4.414, 9.065], [1.629, 2.005, 0.593], [0.335, 9.645, 5.405], [4.29, 3.917, 5.679], [1.298, 7.263, 9.701], [6.485, 3.496, 9.112], [5.125, 2.044, 3.775], [9.421, 8.733, 4.034], [2.072, 0.201, 6.847], [6.663, 2.557, 5.283], [8.426, 6.282, 3.681], [6.395, 9.895, 1.637], [1.082, 5.743, 6.678], [8.082, 10.082, 10.676], [0.009, 0.769, 9.536], [2.6, 4.431, 0.704], [6.949, 0.499, 3.786], [2.791, 6.053, 4.838], [6.248, 1.056, 0.189], [3.403, 6.147, 9.909], [1.918, 10.144, 0.294], [2.834, 0.554, 2.974], [8.512, 8.007, 1.727], [0.115, 4.124, 10.563], [7.911, 6.645, 8.31], [7.265, 6.114, 6.069], [2.768, 9.008, 2.26], [5.769, 7.679, 8.375], [2.069, 8.164, 6.572], [0.825, 1.688, 3.512], [6.341, 4.756, 3.991], [4.085, 1.252, 7.238], [6.897, 8.465, 3.811], [7.203, 7.672, 10.251], [8.4, 2.368, 3.56], [2.58, 1.089, 9.047], [5.249, 10.041, 9.603], [0.739, 10.289, 2.374], [0.892, 3.8, 2.458], [6.027, 5.168, 10.619], [3.928, 4.198, 3.308], [4.613, 9.769, 3.522], [3.313, 8.359, 9.077], [0.897, 8.153, 1.158], [6.401, 1.136, 8.538], [5.042, 6.789, 1.583], [1.703, 3.584, 4.676], [9.525, 6.269, 6.679], [5.606, 0.389, 5.614], [9.848, 8.123, 10.206]], "Si": [[3.096, 4.428, 4.695], [1.224, 3.564, 0.885], [6.188, 9.761, 3.195], [1.643, 6.872, 5.683], [1.482, 0.756, 10.202], [4.743, 8.919, 8.551], [8.425, 8.525, 0.21], [7.699, 5.283, 4.72], [5.368, 3.548, 4.46], [8.311, 7.833, 3.295], [1.206, 9.549, 6.764]], "Sr": [[4.246, 2.247, 1.475], [2.707, 6.533, 2.217]]}}, "structure_relaxed_by_dft": {"cubic_cell_side_angstrom": 10.688, "positions_angstrom": {"B": [[10.583, 8.66, 4.608], [6.907, 7.321, 8.866], [1.044, 2.951, 3.613], [1.412, 0.542, 2.98], [8.278, 6.414, 7.002], [8.242, 2.662, 4.944], [0.647, 4.522, 9.329], [7.17, 0.06, 0.915], [10.267, 10.672, 8.45], [2.589, 7.263, 9.588], [4.736, 0.282, 6.658], [2.843, 0.934, 7.764], [6.208, 6.405, 0.249], [5.504, 4.278, 9.644], [8.734, 1.536, 7.085], [6.893, 2.286, 8.489], [2.992, 4.812, 10.173], [1.522, 9.367, 1.478], [7.885, 1.234, 2.965], [10.636, 5.636, 7.247], [0.369, 7.843, 10.533], [3.411, 9.917, 2.909], [6.01, 1.351, 4.689], [5.902, 0.423, 9.687]], "O": [[9.261, 0.409, 7.67], [10.448, 4.86, 8.346], [8.071, 0.847, 1.711], [0.274, 9.523, 8.071], [8.884, 1.691, 5.763], [4.222, 4.005, 10.031], [0.621, 7.477, 4.507], [8.047, 2.48, 7.826], [8.626, 4.011, 5.158], [4.534, 9.682, 7.125], [2.001, 4.509, 9.168], [1.561, 2.018, 0.629], [0.334, 9.701, 5.376], [4.254, 3.915, 5.662], [1.207, 7.271, 9.602], [6.25, 3.339, 9.043], [5.112, 2.054, 3.733], [9.382, 8.776, 4.022], [2.018, 0.265, 6.895], [6.645, 2.552, 5.254], [8.458, 6.275, 3.748], [6.336, 9.825, 1.676], [1.171, 5.788, 6.657], [7.957, 9.954, 10.637], [10.683, 0.7, 9.553], [2.495, 4.443, 0.865], [6.915, 0.469, 3.789], [2.805, 6.084, 4.761], [6.203, 0.994, 0.218], [3.307, 6.256, 10.185], [1.947, 10.145, 0.305], [2.841, 0.499, 2.973], [8.449, 7.934, 1.759], [0.081, 4.136, 10.549], [8.006, 6.911, 8.238], [7.309, 6.085, 6.118], [2.777, 8.933, 2.226], [5.759, 7.744, 8.33], [2.106, 8.223, 6.494], [0.851, 1.609, 3.607], [6.33, 4.784, 4.043], [4.044, 1.319, 7.245], [6.868, 8.418, 3.863], [7.101, 7.485, 10.305], [8.39, 2.314, 3.54], [2.56, 1.16, 9.083], [5.146, 9.971, 9.661], [0.743, 10.221, 2.393], [0.665, 3.688, 2.505], [6.14, 5.473, 9.927], [3.957, 4.214, 3.301], [4.577, 9.657, 3.564], [3.249, 8.304, 9.004], [0.851, 8.156, 1.087], [6.366, 0.999, 8.547], [5.705, 6.518, 1.417], [1.687, 3.602, 4.647], [9.598, 6.296, 6.656], [5.537, 0.415, 5.6], [9.736, 8.015, 10.193]], "Si": [[3.069, 4.448, 4.671], [1.111, 3.569, 0.963], [6.151, 9.713, 3.245], [1.671, 6.919, 5.616], [1.464, 0.769, 10.23], [4.659, 8.922, 8.53], [8.378, 8.444, 0.261], [7.713, 5.259, 4.751], [5.344, 3.557, 4.443], [8.293, 7.812, 3.343], [1.203, 9.576, 6.737]], "Sr": [[4.208, 2.311, 1.425], [3.481, 6.511, 2.119]]}}, "run_times": ["melt and quench on the learned potential PET-MAD-S 1.6 (with VASP's single points, to correct its pressure), 6 runs (97 to 100 atoms): 5,917 to 6,437 s each on 4 vCPUs (AMD EPYC).", "r²SCAN+rVV10 relaxation in VASP, 6 runs (97 to 100 atoms): 285 to 1,532 s each on 16 vCPUs (AMD EPYC, Intel Xeon).", "r²SCAN response to a field in VASP, 4 runs (97 to 100 atoms): 977 to 2,973 s each on 16 vCPUs (AMD EPYC).", "r²SCAN+rVV10 force constants in VASP, 4 runs (97 to 100 atoms): 657 to 1,171 s each on 16 vCPUs (AMD EPYC).", "r²SCAN+rVV10 elastic constants in VASP, 5 runs (97 to 100 atoms): 674 to 1,476 s each on 16 vCPUs (AMD EPYC, Intel Xeon).", "HSE06 levels in VASP, 4 runs (97 to 100 atoms): 112 to 204 s each on 16 vCPUs (AMD EPYC, Intel Xeon).", "r²SCAN optical spectrum in VASP, 4 runs (97 to 100 atoms): 401 to 582 s each on 16 vCPUs (AMD EPYC, Intel Xeon).", "r²SCAN+rVV10 elastic constants in VASP, with no result: 1,255 s on 16 vCPUs (AMD EPYC).", "r²SCAN response to a field in VASP (again, by damped steps, as the Born charges had missed their sum rule) (100 atoms): 3,403 s on 16 vCPUs (AMD EPYC)."]}